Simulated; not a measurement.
{"formula": "MgMnI4", "space_group": "R-3m", "property": "magnetic ground state among collinear orders", "method": {"name": "r²SCAN+U+rVV10 (U = 1.7 eV on Mn)", "program": "dft", "known_error": "On oxides and halides with a U in our tests, it told rightly whether a magnet has a net moment or is an antiferromagnet in 158 of 184, missed measured ordered moments by 0.3 μB on average, and gave an order to 10 of 11 that really have none. Its competing phases and elements may have used any of our builds. Put on one zero, their energies agreed within 0.13 meV per atom in nine of ten, but about one magnetic run in fifty ended in another state."}, "notes": ["The moments are spins alone, and a site's is that within a sphere whose radius is about 0.4 of its atom's shortest bond.", "A label such as I1 counts that element's sites, in the structure's order.", "The values with spin–orbit coupling rest on a further run, with no atom moved and the spins started along c. All the others leave it out.", "In our tests on five chlorides and bromides, the gap in r²SCAN with a U was up to 1.5 eV too narrow.", "With spin–orbit coupling a gap in r²SCAN+U+rVV10 is usually too narrow, so it needn't be nearer the real one than the gap without."], "caution": "Some of these results are doubtful; see the notes after them.", "values": {"magnetic_order": "ferromagnetic", "kind_of_order_is_decided_in_this_method": false, "net_moment_μB_per_formula_unit": 5.0, "magnetisation_T": 0.28, "site_moments_μB": {"Mn": 4.63, "I1": 0.06}, "with_spin_orbit": {"sizes_of_spin_moments_μB": {"Mn": 4.63}, "net_spin_moment_μB_per_formula_unit": 5.0}, "without_it_on_the_same_k_points": {"sizes_of_spin_moments_μB": {"Mn": 4.63}, "net_spin_moment_μB_per_formula_unit": 5.0}}, "structure": {"cell": {"a": 4.149, "c": 41.223}, "sites": [["Mg", "3a", 0, 0, 0], ["Mn", "3b", 0, 0, 0.5], ["I", "6c", 0, 0, 0.2071], ["I", "6c", 0, 0, 0.3739]], "relaxed_in": "r²SCAN+U+rVV10 (U = 1.7 eV on Mn)", "starting_structure": "a calculated one, made by putting other elements into a structure from the Materials Project or the Crystallography Open Database and relaxing it with the learned potential PET-OMat"}, "ground_state": {"method": "r²SCAN+U+rVV10", "program": "dft", "energy_above_hull_meV_per_atom": 0}, "notes_on_the_results": {"notes": ["The lowest orders that were compared lie within 1 meV per magnetic atom of each other, so in this method the crystal would order only below about 10 K, if at all, unless other pairs of spins couple more strongly.", "The magnetic order is undecided, since the lowest states are too close to rank with confidence. One of them has opposed spins and no net moment, and the values are for another.", "This is the lowest state found from ten collinear starts. With the full k-points, and relaxed only where that promised a gain, the best other state, in which the share of Mn–Mn pairs that are opposed is none at 4.15 Å and all at 13.95 Å, lies within 0.1 meV per Mn of it."]}}